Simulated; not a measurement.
{"formula": "CsTlNpF6", "space_group": "P312", "property": "Bader charges", "method": {"name": "r²SCAN+U (U = 1 eV on Np), with Bader's analysis of the density", "program": "our DFT code", "known_error": "In our tests on over 100 crystals, our DFT code's and VASP's mean charges of an element differed by 0.01 e in the median, and by about 0.3 e at most, in perchlorates, where our DFT code's match a calculation with all the electrons."}, "notes": ["A Bader charge is not an oxidation state: in a salt it's usually smaller, and in an alloy it also counts how the atoms share the space.", "Our own script averages the atoms' charges, and gives any maximum of the density on a bond between two like atoms of a non-metal or metalloid to those atoms.", "The values leave out spin–orbit coupling.", "The remaining notes are on the crystal's structure and ground state.", "The ground state's moments on neptunium are the spins alone, without the orbital moments that spin–orbit coupling brings. The real moments on neptunium, and their order, may be quite different, or they may vanish.", "With spin–orbit coupling a gap in r²SCAN+U is usually too narrow, so it needn't be nearer the real one than the gap without.", "r²SCAN+U can choose the wrong magnetic order, or give one to a crystal that really has none."], "caution": "The crystal's structure or ground state is in some doubt; see the notes after the results.", "structure": {"cell": {"a": 6.844, "c": 5.591}, "sites": [["Cs", "1a", 0, 0, 0], ["Tl", "1d", "1/3", "2/3", 0.5], ["Np", "1f", "2/3", "1/3", 0.5], ["F", "6l", 0.403, 0.0634, 0.7118]], "relaxed_in": "r²SCAN+U (U = 1 eV on Np)", "starting_structure": "a calculated one from the Alexandria database"}, "values": {"mean_charges_e": {"Cs": 0.95, "Tl": 0.89, "Np": 2.77, "F": -0.77}, "mean_basin_volumes_Å3": {"Cs": 38.3, "Tl": 32.2, "Np": 17.0, "F": 19.0}}, "ground_state": {"method": "r²SCAN+U", "program": "our DFT code", "energy_above_hull_meV_per_atom": 52, "magnetic_order": "ferromagnetic", "kind_of_order_is_decided_in_this_method": false}, "notes_on_the_results": {"notes": ["The basins leave out 11% of the cell, where the density is under 0.001 electrons per bohr³.", "The remaining notes are on the crystal's structure and ground state.", "The magnetic order is undecided, since the lowest states are too close to rank with confidence."]}, "run_times": {"this_property": ["Our DFT code, r²SCAN+U single point with Bader charges (9 atoms, 252 k-points, spin-polarised): 2.4 min on 4 vCPUs (Intel Xeon)."]}}